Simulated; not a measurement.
{"formula": "ScHf3Co2", "space_group": "Pmc2_1", "property": "optical response and colour of a metal", "method": {"name": "r²SCAN", "program": "dft", "known_error": "In our tests on 21 metals, its reflectance near 633 nm missed the measured one by 4 percentage points in the median, but by 19 to 28 in copper, TiN and AuAl₂, and in an earlier test by 38 in VN."}, "notes": ["The spectrum is that of independent particles, without local fields or spin–orbit coupling. The free electrons' damping isn't calculated, but taken as 0.1 eV. The transitions between bands are smeared by 0.1 eV, and their lifetimes, which would smooth peaks and dips, are left out.", "A reflectance is a flat surface's at normal incidence, and the colour is that of its mirror reflection in daylight. They and ε are means over polarisations. The film is free-standing and has that mean ε, and the sunlight is AM1.5G. The sphere is far smaller than the wavelength, and a value for a range is a mean over photon energy.", "The lowest plasmon is taken as the first energy at which ε₁ rises through zero with an ε₂ under 2, or under 5 if that zero is sharp. The strongest peak of energy loss can lie far higher. Over 8 eV ε₁ often grazes zero, so the plasmon can be many eV wide, and another zero could have counted. Its energy hasn't been tested against measurement.", "The remaining notes are on the crystal's structure and ground state.", "r²SCAN puts the magnetic metals Cr, Fe and Co too low in energy beside many of their compounds, so one that has been made can seem unstable, most of all where that element is among its competing phases."], "structure": {"cell": {"a": 4.41, "b": 7.738, "c": 6.324}, "sites": [["Sc", "2a", 0, 0.0778, 0], ["Hf", "2a", 0, 0.3318, 0.3708], ["Hf", "2b", 0.5, 0.1634, 0.6619], ["Hf", "2b", 0.5, 0.4246, 0.0291], ["Co", "2a", 0, 0.3387, 0.7692], ["Co", "2b", 0.5, 0.1712, 0.2669]], "relaxed_in": "r²SCAN", "starting_structure": "a calculated one from the Alexandria database"}, "values": {"unscreened_plasma_energy_of_free_electrons_eV": 2.8, "least_unscreened_plasma_energy_over_polarisations_eV": 2.27, "polarisation_of_plasmon_and_onset": "along a", "lowest_plasmon_eV": 16.11, "interband_onset_eV": null, "reflectance_percent": {"450 nm": 50, "550 nm": 49, "633 nm": 52, "650 nm": 52}, "permittivity_at_633_nm": {"ε1": 5.5, "ε2": 23}, "interband_ε2": {"0.5 eV": 51, "0.75 eV": 27, "1 eV": 21, "1.25 eV": 21, "1.5 eV": 23, "2 eV": 22, "3 eV": 20, "5 eV": 9.3}, "colour_CIELAB": {"L*": 76, "a*": 2, "b*": -1, "C*": 2}, "sunlight_absorbed_by_an_opaque_piece_percent": 47, "daylight_through_a_10_nm_film_percent": 22, "width_of_hyperbolic_range_eV": 0.0, "absorption_of_a_small_sphere_in_water_um2_per_um3": {"400 to 700 nm": 11, "700 to 1350 nm": 4.9}, "mean_interband_ε2_from_800_to_2500_nm": 26}, "ground_state": {"method": "r²SCAN", "program": "dft", "energy_above_hull_meV_per_atom": 65, "magnetic_order": "none"}, "notes_on_the_results": {"notes": ["The free electrons' plasma energy is 2.80 eV (3.6 along a, 2.3 along b and 2.3 along c). The plasmon is given for light polarised along a, where the crystal conducts best. That polarisation's ε₁ first rises through zero at 0.98 eV, but with an ε₂ of 16 that is too damped to count as a plasmon. The lowest zero that is sharp, or has little loss, is the plasmon at 16.11 eV.", "For light polarised along a, the ε₂ of the transitions between bands is already over 1 at 0.3 eV, the lowest energy that is looked at, so no onset is given. A clear window, in which it stays under 1 just above the plasmon, is looked for only where the plasmon lies under 5 eV.", "At 633 nm, by axis, ε is 5.4 + 16i along a, 8.4 + 24i along b and 2.8 + 28i along c. Depending on the polarisation, it reflects 46% along a, 52% along b and 58% along c, a contrast of 12 points.", "The absorption of a small sphere of it in water has no strong, clear peak between 0.5 and 5 eV, but rises to 58 μm² per μm³ by 5 eV. The sphere's plasmon needs ε₁ near −3.5 and a small ε₂.", "From 3.04 eV to 3.70 eV, ε₁ is negative for one polarisation and positive for another, and that is the widest of several such stretches. But to count as hyperbolic it has to be larger in size than ε₂ in both, and no such range is 0.05 eV wide. Within that stretch it comes nearest at 3.32 eV, where ε is 2.2 + 18i along a, −0.97 + 17i along b and −1.8 + 16i along c."]}, "run_times": {"this_property": ["r²SCAN single point with independent-particle optics (12 atoms, 280 k-points, 140-point k-mesh for the optics, 248 bands, k·p interpolation between the k-points): 5.7 min on 4 vCPUs (Intel Xeon)."]}}